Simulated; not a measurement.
{"formula": "Zr3Sn2S8", "space_group": "C2/m", "property": "refractive index and optical absorption", "method": {"name": "r²SCAN+rVV10 by independent particles, moved to HSE06's gap, without excitons, local fields, phonons or spin–orbit coupling", "program": "dft", "known_error": "In our tests on 54 crystals with direct gaps over 1.2 eV, it missed the refractive index measured below the gap by 3% on average, while Abbe numbers were about a quarter too high, and absorption near the edge was often only half the measured."}, "notes": ["The onsets share the error of HSE06's gap. In our tests on 150 semiconductors to which it gave 1 to 4 eV, HSE06 missed the measured gap by 0.3 eV on average, and was up to about 1 eV too narrow in ionic ones.", "Coordinates of k are in the reciprocal axes of the conventional cell."], "caution": "The crystal's structure or ground state is in some doubt; see the notes after the results.", "values": {"refractive_index_at_long_wavelengths": 3.26, "electronic_permittivity": 10.6, "refractive_index_at_589_nm": 3.75, "refractive_index_at_589_nm_by_polarisation": {"at 6° from a": 3.95, "nearly perpendicular to the ab plane": 3.68, "along b": 3.74}, "birefringence_at_long_wavelengths": 0.391, "birefringence_at_589_nm": 0.268, "abbe_number": null, "onset_of_direct_absorption_at_1_per_μm_eV": 1.4, "onset_above_band_gap_eV": 0.37, "onset_of_direct_absorption_at_10_per_μm_eV": 1.79, "direct_absorption_at_589_nm_per_μm": 28, "efficiency_of_an_ideal_solar_cell_0.5_μm_thick_by_direct_absorption_percent": 22.0}, "structure": {"cell": {"a": 13.908, "b": 7.414, "c": 6.462, "beta": 107.97}, "sites": [["Zr", "2a", 0, 0, 0], ["Zr", "4h", 0, 0.2597, 0.5], ["Sn", "4i", 0.272, 0, 0.8459], ["S", "4i", 0.1067, 0, 0.4004], ["S", "4i", 0.3849, 0, 0.5569], ["S", "8j", 0.1118, 0.2363, 0.8998]], "relaxed_in": "r²SCAN+rVV10", "starting_structure": "a calculated one from the Alexandria database"}, "ground_state": {"method": "r²SCAN+rVV10", "program": "dft", "energy_above_hull_meV_per_atom": 64, "magnetic_order": "none"}, "notes_on_the_results": {"notes": ["Every transition is moved up by 0.43 eV, which makes the least direct gap 1.39 eV, as in HSE06. The band gap in HSE06 is 1.03 eV, and without phonons nothing is absorbed between the two.", "The transition across r²SCAN+rVV10's least direct gap, at the zone-boundary point k = (1, 0, 0), is weak: its Kane energy 2|p|²/m is 0.49 eV, as a mean over polarisations. The first transition at that point whose mean Kane energy is 1 eV or more lies 0.97 eV higher.", "Some polarisation reaches 1 per μm at 1.39 eV, and at 1.54 eV all of them do, a spread of 0.14 eV. The first polarisation lies at 34° from c and the last along b, 90° apart.", "Up to 8 eV, the mean ε₂, smoothed, has peaks of 11 at 3.2 eV and 8.9 at 6.3 eV.", "Light of 589 nm lies above the direct gap, so the index there is the real part of a complex one, which we haven't tested and which can change fast with the wavelength. The mean index doesn't rise from 656 nm to 486, where it is 4.06 and 3.44, so it has no Abbe number.", "Sunlight (AM1.5G) offers 46.7 mA/cm² above the band gap of 1.03 eV, of which a film 500 nm thick on a mirror, with no reflection at its front, absorbs 32.8 by direct transitions. With only the radiative loss of a perfect absorber with that gap, a film's efficiency would be 22.0%. With so indirect a gap a real film also absorbs with a phonon's help, as silicon does, and could be far more efficient.", "The remaining notes are on the crystal's structure and ground state.", "At its size, the gap in r²SCAN+rVV10 is typically 20 to 40% too narrow, by our tests, and can be under half the real one."]}, "run_times": {"this_property": ["HSE06 single point with band energies (13 atoms, 48 k-points, bands at 5 k-points): 32 s on 16 vCPUs (AMD EPYC).", "r²SCAN+rVV10 single point with independent-particle optics, 2 runs (13 atoms, 120 k-points): 29 s (1 k-point for the optics, 35 empty bands) and 6.0 min (74 empty bands) on 16 vCPUs (AMD EPYC).", "Together these used 1.9 vCPU-hours."]}}